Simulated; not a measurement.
{"formula": "FrMoF4", "space_group": "P4/mbm", "property": "electric field gradients and quadrupole couplings", "method": {"name": "r²SCAN+U (U = 2.7 eV on Mo)", "program": "dft", "known_error": "In our tests on 74 crystals, none a known magnet or with a U, 83 quadrupole couplings lay typically 10% from the measured ones, but small ones can be far off, and in four salts with nearly degenerate d orbitals Fe's Mössbauer splittings were mostly 1.6 to 3 times too large."}, "notes": ["The gradients are for atoms at rest. Vzz is the tensor's principal value of largest size. A coupling is the size of eQVzz/h, for the isotope's tabulated quadrupole moment Q (Stone, IAEA, INDC(NDS)-0833, 2021). A site's number counts its element's sites in the structure's order.", "We haven't compared a gradient at Fr with measurement, so the known error doesn't cover it.", "The gradients are those of the magnetic state, whose order, uneven filling of the orbitals or slight distortion can give a site a gradient or an asymmetry that the structure's symmetry forbids. Where it makes a site's atoms differ, the largest is given. An NQR line leaves out the hyperfine field of that order, which would split it.", "The values leave out spin–orbit coupling.", "The remaining notes are on the crystal's structure and ground state.", "Nearly all the compounds of Fr from which the hull is built are copies of like elements' compounds, so a missing competing phase is likelier than usual.", "The gap in r²SCAN+U may be too narrow, but a U on Mo or W can also open a gap in a crystal that is really a metal.", "r²SCAN+U can choose the wrong magnetic order, or give one to a crystal that really has none."], "values": {"sites": {"Fr": {"Vzz_1e21_V_per_m2": 7.51, "asymmetry": 0.15}, "Mo": {"Vzz_1e21_V_per_m2": -9.76, "asymmetry": 0.0, "Vzz_axis": "along c (towards a neighbouring F)", "isotope": "95Mo", "quadrupole_coupling_size_MHz": 5.19, "highest_NQR_line_MHz": 1.56}, "F1": {"Vzz_1e21_V_per_m2": 6.91, "asymmetry": 0.0}, "F2": {"Vzz_1e21_V_per_m2": 11.6, "asymmetry": 0.12}}}, "structure": {"cell": {"a": 5.702, "c": 6.933}, "sites": [["Fr", "2c", 0, 0.5, 0.5], ["Mo", "2a", 0, 0, 0], ["F", "4e", 0, 0, 0.2933], ["F", "4g", 0.1853, 0.6853, 0]], "relaxed_in": "r²SCAN+U (U = 2.7 eV on Mo)", "starting_structure": "a guess, made by putting other elements into another crystal's structure, with its cell estimated from like compounds, by learned potentials and a fit to DFT's volumes"}, "ground_state": {"method": "r²SCAN+U", "program": "dft", "energy_above_hull_meV_per_atom": 0, "magnetic_order": "antiferromagnetic"}, "notes_on_the_results": {"notes": ["By Löwdin's projections, Mo's d orbitals hold 4.06 electrons, and dxy + dx²−y² − (dxz + dyz)/2 − dz² is −0.09, with z along the axis of Vzz. These counts move charge from anions to cations, so they compare only between sites with like neighbours, and to about 0.03 electron. A positive imbalance makes Vzz more positive, but uneven p orbitals, which aren't counted, often outweigh it.", "The remaining notes are on the crystal's structure and ground state.", "The crystal's relaxation began in space group P2_1/c with 12 atoms in the primitive cell, and ended within 0.03 Å of the higher symmetry of space group P4/mbm."]}, "run_times": {"this_property": ["r²SCAN+U single point with electric field gradients (12 atoms, 200 k-points, spin-polarised): 75 s on 16 vCPUs (Intel Xeon).", "r²SCAN+U single point (12 atoms, 200 k-points, spin-polarised): 55 s on 16 vCPUs (Intel Xeon).", "Together these used 35 vCPU-minutes."]}}